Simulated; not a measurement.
{"property": "segregation of a dopant, solute or vacancy to a planar fault", "host": "Al", "host_structure": "fcc", "fault": "coherent twin boundary on (1 1 1)", "guest": "Be on a site of Al", "series": ["Guests on sites of Al at the coherent twin boundary on (1 1 1) in fcc Al"], "definition": "A segregation energy is that of the cell with the guest at a site, less that with it at the reference, 9.2 Å from the fault's middle. A negative one means that the fault binds the guest.", "method": "r²SCAN in VASP 6.6.1, with plane waves and PAW, in a fixed periodic cell of 192 sites, in which the faults lie 18 Å apart and the guest 9.8 Å from its images. The learned potential PET-MAD, which knows no charge, relaxed 15 starts, with the guest or its neighbours pushed off each site. r²SCAN relaxed every atom, from each ideal site, with no shake to break a start's symmetry. It took the PAW files Al and Be, and our own optimiser moved the atoms. Any Bader charges are critic2's, on VASP's grid, and any moments are within the PAW spheres. The plane waves had a cutoff of 350 eV, with Gaussian smearing of 0.2 eV, and energies are taken to zero width. It was relaxed on 4×4×1 k-points, and its energy is on 10×10×2. Each final structure was run with and without spin, on the coarser mesh, and the lower state kept. PBEsol and RPBE repeated the main sites as single points on r²SCAN's structures, at 350 and 350 eV. The structures were scaled by 1.007 for PBEsol and 1.018 for RPBE, which brings the pure host to that functional's own volume. There is no spin–orbit coupling, and no vibration or temperature. Neighbours are listed out to 3.44 Å, or to 1.22 times the nearest one's distance if that is more. The clean fault's and the perfect crystal's values are from smaller cells, with their own meshes and cutoffs.", "known_errors": "No segregation energy has been checked directly. The changes that they imply in an intrinsic fault's energy missed their check against four measured alloys of Cu and Ag, with 5 to 10% of solute: all fell, as measured, but the median error was 75% (8 mJ/m²), and the three of Cu fell too far. Wider or longer cells, or denser k-meshes, moved the energies of ten substitutional solutes in nonmagnetic elemental metals by 0.005 eV (5%) on average, and at most by 0.02. Larger cells weren't tried in compounds. A search with three times the starts and no symmetry changed one of 13 cases drawn at random, none of them an interstitial, by over 0.01 eV. That was Ni in TiN, by 0.06, which can leave its site in several directions. A metal's expansion is an estimate, corrected by the finer mesh's stress and a guessed stiffness, and can differ by 0.05 Å from its relaxed structure's. Any checks and tests that are quoted were made in another program, our DFT code, on like cells. On six nonmagnetic solutes in metals, the two programs' segregation energies differed on average by 0.005 eV (6%) in r²SCAN, and 0.006 (9%) in PBEsol and RPBE.", "segregation_energy_on_the_site_nearest_the_fault's_middle_eV": {"r2SCAN": 0.028, "PBEsol": 0.038, "RPBE": 0.04}, "agreement": "The methods agree on the sign. They span 0.012, or 34% of their mean size.", "lowest_site_near_the_fault": {"height_ang": -4.62, "segregation_energy_eV": {"r2SCAN": -0.01, "PBEsol": -0.011, "RPBE": -0.011}}, "sites": [{"height_ang": 0.0, "segregation_energy_eV": {"r2SCAN": 0.028, "PBEsol": 0.038, "RPBE": 0.04}, "r2SCAN": {"without_the_guest": {"stacking": "hexagonal", "neighbours_ang": "6 Al at 2.821, 6 Al at 2.838"}, "neighbours_ang": "6 Al at 2.774, 6 Al at 2.779", "move_off_the_site_ang": 0.0, "bader_charge_e": 0.3, "segregation_on_the_coarser_mesh_eV": 0.024}}, {"height_ang": -2.32, "segregation_energy_eV": {"r2SCAN": 0.018, "PBEsol": 0.016, "RPBE": 0.015}, "r2SCAN": {"without_the_guest": {"stacking": "cubic", "neighbours_ang": "9 Al at 2.820, 3 Al at 2.838"}, "neighbours_ang": "3 Al at 2.725, 6 Al at 2.772, 3 Al at 2.823", "move_off_the_site_ang": 0.05, "bader_charge_e": 0.4, "segregation_on_the_coarser_mesh_eV": 0.012}}, {"height_ang": -4.62, "segregation_energy_eV": {"r2SCAN": -0.01, "PBEsol": -0.011, "RPBE": -0.011}, "r2SCAN": {"without_the_guest": {"stacking": "cubic", "neighbours_ang": "9 Al at 2.820, 3 Al at 2.824"}, "neighbours_ang": "3 Al at 2.758, 9 Al at 2.772", "move_off_the_site_ang": 0.0, "bader_charge_e": 0.4, "segregation_on_the_coarser_mesh_eV": -0.015}}, {"height_ang": -6.93, "segregation_energy_eV": {"r2SCAN": -0.003}, "r2SCAN": {"without_the_guest": {"stacking": "cubic", "neighbours_ang": "12 Al at 2.822"}, "neighbours_ang": "3 Al at 2.764, 9 Al at 2.772", "move_off_the_site_ang": 0.0, "bader_charge_e": 0.4, "segregation_on_the_coarser_mesh_eV": -0.002}}, {"height_ang": -9.24, "role": "the reference", "stands_at_eV": 0.0, "r2SCAN": {"without_the_guest": {"stacking": "cubic", "neighbours_ang": "12 Al at 2.821"}, "neighbours_ang": "6 Al at 2.765, 6 Al at 2.774", "move_off_the_site_ang": 0.0, "bader_charge_e": 0.4}}], "change_in_the_fault's_energy_for_each_percent_of_those_sites_mJ_per_m2": {"about": "It's an estimate for dilute guests spread at random, with no segregation. One part sums the energies on the 5 atomic planes of Al nearest the fault, and is uncertain by about 0.6, from the reference alone. The other is from the clean fault's energies in our DFT code under biaxial strains of ±2%, as each per cent changes the lattice by −0.132%, taken as alike along all axes.", "r2SCAN": 0.9, "its_parts": {"from_the_sites": 1.0, "from_the_lattice": -0.1}}, "relaxation_volume_at_the_reference_from_the_cell's_pressure_r2SCAN_ang3": -6.3, "clean_fault_r2SCAN": {"energy_mJ_per_m2": 64.7, "expansion_along_the_normal_ang": 0.02, "volume_for_each_site_ang3": 15.91}, "perfect_crystal_r2SCAN": {"space_group": "Fm-3m (225)", "unstrained_cell_to_which_the_indices_refer": {"a_ang": 3.989, "b_ang": 3.989, "c_ang": 3.989, "alpha": 90.0, "beta": 90.0, "gamma": 90.0}, "bulk_modulus_at_fixed_shape_and_sites_GPa": 93}, "structures_r2SCAN": {"about": "The atoms are those nearest the guest, in Å from it, with z along the fault's normal.", "cell_ang": [[8.462, -4.885, 0.0], [0.0, 9.771, 0.0], [0.0, 0.0, 36.941]], "at_a_height_of_0.0_ang": ["Be 0.000 0.000 0.000", "Al 1.384 2.404 0.000", "Al 2.774 -0.004 0.000", "Al -1.390 -2.400 0.000", "Al 1.390 -2.400 0.000", "Al -2.774 -0.004 0.000", "Al -1.384 2.404 0.000", "Al -1.385 0.800 -2.272", "Al -1.385 0.800 2.272", "Al 0.000 -1.599 -2.272", "Al 0.000 -1.599 2.272", "Al 1.385 0.800 -2.272", "Al 1.385 0.800 2.272", "Al -2.823 -1.630 -2.313", "Al -2.823 -1.630 2.313", "Al 2.823 -1.630 -2.313", "Al 2.823 -1.630 2.313", "Al 0.000 3.260 -2.313", "Al 0.000 3.260 2.313", "Al -1.408 -0.813 -4.598", "Al -1.408 -0.813 4.598", "Al 0.000 1.625 -4.598", "Al 0.000 1.625 4.598", "Al 1.408 -0.813 -4.598", "Al 1.408 -0.813 4.598", "Al 4.223 0.810 -2.306", "Al 4.223 0.810 2.306", "Al -2.813 3.252 -2.306", "Al -2.813 3.252 2.306", "Al -1.410 -4.062 -2.306"], "at_the_reference": ["Be 0.000 0.000 0.000", "Al 1.385 0.799 -2.256", "Al -1.385 -0.799 2.256", "Al 1.385 -0.799 2.256", "Al 0.000 -1.599 -2.256", "Al 0.000 1.599 2.256", "Al -1.385 0.799 -2.256", "Al 1.387 2.402 0.000", "Al 2.774 0.000 0.000", "Al -1.387 -2.402 0.000", "Al 1.387 -2.402 0.000", "Al -2.774 0.000 0.000", "Al -1.387 2.402 0.000", "Al 2.823 1.630 2.297", "Al -2.823 -1.630 -2.297", "Al 0.000 -3.260 2.297", "Al 2.823 -1.630 -2.297", "Al -2.823 1.630 2.297", "Al 0.000 3.260 -2.297", "Al 1.408 0.813 4.588", "Al -1.408 -0.813 -4.588", "Al 0.000 -1.626 4.588", "Al 1.408 -0.813 -4.588", "Al -1.408 0.813 4.588", "Al 0.000 1.626 -4.588", "Al -4.223 -0.811 2.291", "Al 2.814 3.252 -2.291", "Al -2.814 -3.252 2.291", "Al 4.223 0.811 -2.291", "Al -1.410 -4.063 -2.291"]}, "run_times": ["r²SCAN relaxation of the perfect crystal, in VASP (1 atoms): 258 s on 16 vCPUs (AMD EPYC).", "r²SCAN relaxation of a fault, with single points of it and of the perfect crystal, in VASP (16 atoms): 1,008 s on 32 vCPUs (AMD EPYC).", "a search of a guest's sites and forms on the learned potential PET-MAD (192 atoms): 77 s on 16 vCPUs (AMD EPYC).", "r²SCAN runs of the wide cell without a guest, in VASP, 2 runs (192 atoms): 2,074 to 6,340 s each on 32 vCPUs (AMD EPYC, Intel Xeon).", "r²SCAN relaxation and single point of a guest at one site, in VASP, 5 runs (192 atoms): 5,965 to 16,824 s each on 32 vCPUs (AMD EPYC).", "PBEsol search for the perfect crystal's volume, in VASP (1 atoms): 50 s on 16 vCPUs (AMD EPYC).", "PBEsol single points on r²SCAN's structures, in VASP, 4 runs (192 atoms): 1,575 to 2,578 s each on 32 vCPUs (AMD EPYC).", "RPBE search for the perfect crystal's volume, in VASP (1 atoms): 55 s on 16 vCPUs (AMD EPYC).", "RPBE single points on r²SCAN's structures, in VASP, 4 runs (192 atoms): 1,833 to 6,567 s each on 32 vCPUs (AMD EPYC, Intel Xeon)."]}